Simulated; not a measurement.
{"formula": "Ti3VRh12", "space_group": "P4/mmm", "property": "electric field gradients and quadrupole couplings", "method": {"name": "r²SCAN", "program": "dft", "known_error": "In our tests on 74 crystals, 83 quadrupole couplings of various elements lay typically 10% from the measured ones, and within 25% four times in five, though small ones can be far off."}, "caution": "Some of these results are doubtful; see the notes after them.", "values": {"sites": null}, "structure": {"cell": {"a": 3.808, "c": 15.24}, "sites": [["Ti", "1a", 0, 0, 0], ["Ti", "2g", 0, 0, 0.2497], ["V", "1b", 0, 0, 0.5], ["Rh", "1c", 0.5, 0.5, 0], ["Rh", "1d", 0.5, 0.5, 0.5], ["Rh", "2h", 0.5, 0.5, 0.2519], ["Rh", "4i", 0, 0.5, 0.126], ["Rh", "4i", 0, 0.5, 0.3789]], "relaxed_in": "r²SCAN", "starting_structure": "a calculated one from the Alexandria database"}, "ground_state": {"method": "r²SCAN", "program": "dft", "energy_above_hull_meV_per_atom": 0, "magnetic_order": "none"}, "notes_on_the_results": {"notes": ["The gradients are for atoms at rest. Vzz is the tensor's principal value of largest size, in 10²¹ V/m², and η its asymmetry. C_Q is the size of eQVzz/h, for ⁵¹V, which has spin 7/2 and Q = −52 mb (Stone, IAEA, INDC(NDS)-0833, 2021). A site's number counts its element's sites in the structure's order. None is given as a value, since a gradient at V didn't settle.", "The gradient at V didn't settle, since its Vzz of about −0.13 changes by 0.05 on a coarser mesh of k-points.", "Vzz at other sites: Ti1 +0.05, Ti2 +0.08, Rh1 −3.76, Rh2 −2.20, Rh3 −3.51, Rh4 −3.61, Rh5 −2.65.", "At another element's site that isn't called unsure, a coarser mesh of k-points may change the gradient by up to a quarter, or by 0.04 × 10²¹ V/m² where it is small."]}, "run_times": {"this_property": ["r²SCAN single point with electric field gradients (16 atoms, 864 k-points): 26 s on 16 vCPUs (Intel Xeon).", "r²SCAN single point with electric field gradients (16 atoms, 392 k-points): 28 s on 4 vCPUs (AMD EPYC).", "Together these used 8.8 vCPU-minutes."]}}